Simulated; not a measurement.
{"formula": "SbAsSe3", "space_group": "Pnma", "property": "point defect", "of": {"defect": "interstitial Se"}, "method": {"name": "HSE06 supercell at one k-point, with the atoms held where r²SCAN+rVV10 left them after a search in PBEsol, and corrected for its size", "program": "VASP 6.6.1, with our DFT code for the band gap and the permittivities, and pydefect 0.10.1 for the correction"}, "notes": ["Charges from +2 to −2 were calculated, in a supercell of 60 atoms whose images lie 9.6 Å apart. There, at one mean-value k-point, away from Γ, VASP relaxed 16 defect structures with PBEsol, and then, with r²SCAN+rVV10, the best at each charge that the defect held. A relaxation stops, often at its first step in the second functional, once it is predicted to gain under 4 meV more in the first or 8 meV in the second, and that gain is counted. One that runs out of steps may have up to 50 meV left. The size correction (after Kumagai and Oba) uses a static permittivity of 23 to 132 by axis.", "Only its likeliest places were calculated, so a lower one may have been missed. Only the nearest neighbours are listed, so longer bonds may be left out.", "The remaining notes are on the crystal's structure and ground state.", "Without spin–orbit coupling, a narrow gap in r²SCAN+rVV10 of a compound of Sb, Te, Hg or Tl can be too wide as well as too narrow."], "caution": "Some of these results are doubtful; see the notes after them.", "structure": {"cell": {"a": 9.62, "b": 3.872, "c": 13.866}, "sites": [["Sb", "4c", 0.0293, 0.25, 0.1361], ["As", "4c", 0.1468, 0.25, 0.555], ["Se", "4c", 0.1656, 0.25, 0.9725], ["Se", "4c", 0.2991, 0.25, 0.7099], ["Se", "4c", 0.5023, 0.25, 0.1199]], "relaxed_in": "r²SCAN+rVV10", "starting_structure": "a calculated one from the Alexandria database"}, "values": {"host_band_gap_eV": 0.93, "stable_charges": [2, 0], "transition_levels": [{"charges": "+2/0", "above_valence_band_eV": 0.61, "below_conduction_band_eV": 0.33}]}, "ground_state": {"method": "r²SCAN+rVV10", "program": "our DFT code", "energy_above_hull_meV_per_atom": 14, "magnetic_order": "none"}, "notes_on_the_results": {"notes": ["VASP then ran HSE06 on five of the defect's structures and on the perfect cell, with the atoms held. Those are the states that were stable in r²SCAN or might become so, and the hybrid hasn't tested any other charge. The valence-band top is the perfect cell's highest level, moved by r²SCAN's step from its k-point to the true top, and the gap of 0.9 eV is HSE06's by our DFT code. These values leave out spin–orbit coupling, which narrows the ground state's gap by 0.03 eV.", "As the Fermi level rises through the gap, the defect's charge goes from +2 to 0. (+2/0) lies 0.61 eV above the valence-band top and 0.33 eV below the conduction-band bottom. It takes more than one electron at once (negative U), and there the charge +1 lies 0.20 eV higher. No negative state was found to be stable in the gap (though the crossing (0/−2) lies only 0.10 eV inside the conduction band).", "Counting from the valence-band top, the study from r²SCAN+rVV10's energies, in the same gap, has (+2/0) at 0.58 eV; (0/−2) at 0.88 eV.", "At a charge of 0, it has 1 Se at 2.37 Å and 2 Sb at 2.77 to 2.83 Å, and one Se atom has moved 1.3 Å away from it. At a charge of +2, it has 2 Se at 2.34 to 2.58 Å and 1 Sb at 2.71 Å.", "At a charge of 0 at least one starting structure didn't settle, or rearranged the whole cell, and is left out."], "on_the_method": {"known_error": "This sort of defect wasn't checked systematically, but donors' levels deeper than 0.1 eV were 0.3 eV from measured ones on average, and anion vacancies' 0.5 eV."}}, "run_times": {"this_property": ["Our DFT code, r²SCAN single point, 2 runs (20 atoms): 14 s (20 k-points) and 42 s (72 k-points) on 4 vCPUs.", "Our DFT code, r²SCAN single point with band energies (20 atoms, 48 k-points, bands at 75 k-points): 3 s on one H100 GPU.", "Our DFT code, r²SCAN single point with band energies, 4 runs (20 atoms, 48 k-points): from 17 s (bands at 17 k-points) to 67 s (bands at 24 k-points) on 4 vCPUs, summing to 2.1 min.", "Our DFT code, HSE06 single point with band energies (20 atoms, 32 k-points, bands at 9 k-points): 10 min on 32 vCPUs (Intel Xeon).", "Our DFT code, r²SCAN single point with band energies (20 atoms, 48 k-points, bands at 4 k-points): 35 s on 4 vCPUs (Intel Xeon 6975P-C).", "Our DFT code, r²SCAN DFPT Γ-point phonons, permittivity and Born charges with their ground state (20 atoms, 72 k-points, further k-points of its own for the field's response): 14 s on one H100 GPU.", "pydefect, finite-size charge corrections, 19 runs: 2 to 4 s each on 4 vCPUs (AMD EPYC), summing to 58 s.", "Its runs, timed or not, include those on the perfect crystal, and the semilocal search for the defect's structures."]}}